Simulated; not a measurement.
{"formula": "GaTaO4", "space_group": "Pbcn", "property": "band gap", "method": {"name": "HSE06, without phonons or spin–orbit coupling, but for the values that name the coupling", "program": "dft"}, "notes": ["HSE06's band edges were sought on its k-mesh, at points where the ground state's bands lie at or near their edges, and where its own levels pointed to a narrower gap. So a place that symmetry doesn't fix is usually taken from those bands, and is only rough.", "The change that spin–orbit coupling makes to the gap is from HSE06 made self-consistent with it.", "Coordinates of k are in the reciprocal axes of the conventional cell."], "caution": "The crystal's structure or ground state is in some doubt; see the notes after the results.", "values": {"band_gap_eV": 4.66, "gap_type": "indirect", "valence_top_at": "near k = (0.37, 0, 0)", "conduction_bottom_at": "Γ", "least_direct_gap_eV": 4.7, "least_direct_gap_at": "Γ", "band_gap_with_spin_orbit_eV": 4.65, "least_direct_gap_with_spin_orbit_eV": 4.69}, "measured": ["Measured on GaTaO4 (P2/c): band gap 4.61 eV (powder, diffuse reflectance)."], "structure": {"cell": {"a": 4.504, "b": 11.585, "c": 4.851}, "sites": [["Ga", "4c", 0, 0.0667, 0.25], ["Ta", "4c", 0, 0.3297, 0.25], ["O", "8d", 0.2298, 0.191, 0.0752], ["O", "8d", 0.2411, 0.0599, 0.5819]], "relaxed_in": "r²SCAN", "starting_structure": "a guess, made by putting other elements into another crystal's structure, and relaxing or resizing it with learned potentials"}, "ground_state": {"method": "r²SCAN", "program": "dft", "energy_above_hull_meV_per_atom": 18, "band_gap_eV": 3.55, "band_gap_with_spin_orbit_eV": 3.54, "magnetic_order": "none"}, "notes_on_the_results": {"notes": ["The remaining notes are on the crystal's structure and ground state.", "The crystal lies 18 meV per atom above another structure of this formula, one built by analogy with a form of InTaO₄, in space group P2/c."], "on_the_method": {"known_error": "In our tests on 35 oxides of early transition metals to which it gave over 4 eV, HSE06's gap was always wider than the measured one, mostly an edge of absorption, by 1.0 eV on average."}}, "run_times": {"this_property": ["HSE06 single point with band energies, 2 runs (24 atoms): 17 s (24 k-points, bands at 6 k-points) and 17 s (18 k-points, bands at 1 k-point) on 16 vCPUs (AMD EPYC).", "HSE06+SOC single point with band energies (24 atoms, 18 k-points, bands at 1 k-point): 44 s on 32 vCPUs (AMD EPYC).", "Together these used 33 vCPU-minutes."]}}